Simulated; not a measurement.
{"formula": "HfZr3S8", "space_group": "R-3m", "property": "orbital make-up of the electronic states", "method": {"name": "r²SCAN+rVV10, with Löwdin's projections of the states", "program": "our DFT code", "known_error": "In our tests on 61 crystals, our DFT code and VASP agreed within 0.05 eV on a centre and 1 point on a share nine times in ten, but another choice of orbitals often changes a share by 10 to 60% of itself, and typically moves a centre by 0.1 eV, or by 0.3 for an early metal's d and 0.7 for a metal's p."}, "notes": ["Our DFT code projects the states on free atoms' orbitals, made orthogonal by Löwdin's method, and our own script averages over energy, so counts and shares are approximate.", "A shell's centre is the mean energy of the middle 80% of its filled states, over all its element's atoms, and its marks are the means around their 10% and 90% points. Its count includes its share of the bonds, so a formally empty shell has one too.", "Energies are from the valence-band top, and states are counted down to −17 eV. A shell may have gaps between its marks, so its centre is a mean and needn't be a level. Weight in a distant band can pull a mark far out, and the centre too.", "The shares of the highest filled and the lowest empty state are means over any states that are degenerate with them. Those within 0.3 eV can differ, since a flatter band nearby can outweigh that state.", "The rest of the states lies in shells that aren't named, such as most elements' outer s, or in no orbital, as between the atoms. Most metals' empty p shells aren't projected on, so their neighbours' counts and shares take in part of that weight.", "These states are calculated without spin–orbit coupling, which would split Hf 5d.", "The remaining notes are on the crystal's structure and ground state.", "The gap in r²SCAN+rVV10 is typically 20 to 30% too narrow, by our tests."], "values": {"filled_shells": {"Hf 5d": {"electrons_per_atom": 2.6, "centre_eV": null, "lower_mark_eV": null, "upper_mark_eV": -1.7}, "Zr 4d": {"electrons_per_atom": 2.6, "centre_eV": null, "lower_mark_eV": null, "upper_mark_eV": -1.6}, "S 3p": {"electrons_per_atom": 4.6, "centre_eV": -2.32, "lower_mark_eV": -3.8, "upper_mark_eV": -0.8}}, "shares_within_0.3_eV_of_the_valence_band_top_percent": {"S 3p": 96, "Zr 4d": 1, "the rest": 2}, "shares_within_0.3_eV_of_the_conduction_band_bottom_percent": {"Zr 4d": 61, "S 3p": 19, "Hf 5d": 12, "the rest": 7}, "shares_of_the_highest_filled_state_percent": {"S 3p": 98, "the rest": 2}, "shares_of_the_lowest_empty_state_percent": {"Zr 4d": 56, "Hf 5d": 20, "S 3p": 17, "the rest": 7}}, "structure": {"cell": {"a": 7.334, "c": 18.008}, "sites": [["Hf", "3a", 0, 0, 0], ["Zr", "9e", 0.5, 0, 0], ["S", "6c", 0, 0, 0.2533], ["S", "18h", 0.1653, 0.8347, 0.0798]], "relaxed_in": "r²SCAN+rVV10", "starting_structure": "a calculated one from the Alexandria database"}, "ground_state": {"method": "r²SCAN+rVV10", "program": "our DFT code", "energy_above_hull_meV_per_atom": 8, "magnetic_order": "none"}, "notes_on_the_results": {"notes": ["Part of Hf 5d lies far down, among the s bands, which pull its lower mark down to −11.6 eV, and can pull its centre too, which comes out at −3.77 eV, so neither is given as a value.", "Part of Zr 4d lies far down, among the s bands, which pull its lower mark down to −10.1 eV, and can pull its centre too, which comes out at −3.41 eV, so neither is given as a value.", "The remaining notes are on the crystal's structure and ground state.", "The crystal's relaxation began in space group C2/m with 12 atoms in the primitive cell, and ended within 0.03 Å of the higher symmetry of space group R-3m."]}, "run_times": {"this_property": ["Our DFT code, r²SCAN+rVV10 single point with density of states (12 atoms, 100 k-points, 900-point k-mesh for the density of states): 37 s on 16 vCPUs (AMD EPYC)."]}}